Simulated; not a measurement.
{"fragment": "Co(tmeda)", "formula": "CoC6H16N2", "covered_by": "Si*, 18 in the cell, or 16.1 a nm²", "abbreviations": {"tmeda": "tetramethylethylenediamine, C6H16N2"}, "face": "CoSi₂(111)", "about": "Part of a network of reactions for the thermal atomic layer deposition of CoSi2 on itself. The slab was cut from the crystal at rev-vdW-DF2's lattice (a = 5.349 Å), and is 10.7 Å thick, with its lowest 50% of atoms held and Si outermost. In rev-vdW-DF2 it had the lowest surface energy of 18 endings of 9 low-index faces that aren't polar, each in its smallest cell, at chemical potentials midway between those of the film's equilibria with its two neighbouring solids. In rev-vdW-DF2's tests of this slab with Cl, CO and an adatom, a finer k-mesh than the energies' moved an energy of adsorption by up to 0.02 eV (1.6%), a wider cell (where the site was the same) by 0.01 eV (1.2%), and more held layers by 0.09 eV (7.5%), where the percentages are of those energies' mean size.", "method": "Plane-wave PAW DFT in our DFT code. rev-vdW-DF2 made the structures and vibrations, from starts that learned potentials proposed, and r²SCAN+rVV10, optB88-vdW and RPBE are single points on those structures. optB88-vdW is close kin to rev-vdW-DF2, so their agreement shows little. RPBE has no dispersion, so it binds large fragments too weakly, to the slab and to each other. A star marks what is adsorbed. Energies are electronic, with no zero-point energy unless they say so. PET-MAD ran with D3 dispersion. The slab is Co36Si72, with its lowest 54 atoms held, in a cell of 1.12 nm² by 32.5 Å, with a dipole correction. Its k-mesh is 2×2 shifted for structures and 3×3 shifted for energies, which are extrapolated from a Gaussian smearing of 0.2 eV. Each energy had a search for lower electronic states. rev-vdW-DF2's also tested for a magnet, and the other methods have spin only where it found one. In a bond or a structure the slab's atoms are marked (s) and the layer's (l), and z is from the slab's highest atom under the layer alone. Atoms count as bonded within 1.22 times the sum of their covalent radii plus 0.1 Å, and hollows of different stacking aren't told apart. Wavenumbers are with the slab held still, so by the reduced mass the stretch of a bond to one of its atoms is too low, by up to about half where that atom is much the lighter. The layer is held still too, so the stretch of a heavy atom's bond to one of its light atoms can be several times too low. The layer serves as the surface. Its atoms stay near their places in the lowest arrangement found in which all touch the slab, and none of the slab's moves by over about 1.8 Å. Each energy is taken against that layer alone. Whatever the equation names is added to the whole layer. Whether such a layer would form, or last at a process's temperature, isn't tested here.", "the_layer_alone_in_rev-vdW-DF2": {"copies_by_their_bonds": {"Si to 1 Si": 9, "Si to 1 Co and 3 Si": 9}, "contacts_of_bonding_length_between_copies": {"Si–Si": 27}}, "known_errors": ["Against 9 binding energies of H, O and small molecules on Ru, Rh and Ir, derived from measurements, the mean absolute error was 0.33 eV (29% of the mean size) in rev-vdW-DF2, 0.49 (43%) in r²SCAN+rVV10, 0.33 (29%) in optB88-vdW and 0.29 (25%) in RPBE. In rev-vdW-DF2, all of them were too strong. RPBE's error is mostly that of NH₃ and two alkanes, which it binds too weakly or not at all. In rev-vdW-DF2, 7 differences between them of over 0.2 eV (0.61 on average) were 25% off, and 100% had the right sign. So rev-vdW-DF2 missed our pass mark (0.2 eV and 25%, with differences under 50% off and 85% right in sign). Trends between faces are barely tested. No measured case had a halogen, a precursor or a large ligand, or was on Mo or a compound.", "In all 26 whole reactions that were checked against tabulated enthalpies (of metal halides, carbonyls and RuO₄), all four methods put the way from the gaseous precursor to the film too far uphill, by a mean 1.6 to 1.9 eV a molecule (47% to 57% of the mean size). Their spread doesn't show this error, and how it's shared among the steps is unknown.", "That check is of clean faces. Among spectators only two values were checked, water's binding among O on Ru and CO's barrier to burning among O on Rh (with 0.44 of a layer, against the measured 0.5), and the mean absolute error was 0.18 eV (20% of the mean size) in rev-vdW-DF2, 0.33 (37%) in r²SCAN+rVV10, 0.18 (21%) in optB88-vdW and 0.27 (30%) in RPBE. These are too few for a pass.", "A lower arrangement may exist. A fragment that is no step's reactant has seldom had such a start.", "Of 161 random states and tops on covered faces, a search twice as long from another seed found one lower by over 0.1 eV for 29 (18%), by 1.12 eV at most, and only a higher one for 25. It found one for 1 of the 2 that had none.", "In 14 random cases with no spin in the narrower cells, VASP's r²SCAN+rVV10 gave the saddles' heights over their two ends within 0.008 eV of this program's on average (1.0% of their mean size), and 0.04 eV at worst."], "search": "The learned potential PET-MAD relaxed 112 starts, and then 96 changes to the lowest. Another learned potential relaxed the lowest again, with more starts. DFT relaxed 5 of the proposed structures.", "reaction": "Co(solid) + 6 CH4(g) + 2 NH3(g) → Co(tmeda)* + 7 H2(g)", "its_energy_eV": {"covered": {"rev-vdW-DF2": 4.4, "r²SCAN+rVV10": 5.05, "optB88-vdW": 4.29, "RPBE": 7.36, "range": "3.07 eV, 58% of their mean size (0.76 eV without RPBE)", "signs": "agree"}, "clean": {"rev-vdW-DF2": 3.73, "r²SCAN+rVV10": 4.39, "optB88-vdW": 3.65, "RPBE": 6.59}}, "rise_from_the_clean_face_eV": {"rev-vdW-DF2": 0.66, "r²SCAN+rVV10": 0.66, "optB88-vdW": 0.64, "RPBE": 0.77, "range": "0.13 eV, 19% of their mean size (0.02 eV without RPBE)", "signs": "agree"}, "in_rev-vdW-DF2": {"bonded": "Co to 4 Si; N to 1 Si", "bonded_on_the_clean_face": "Co to 3 Co and 4 Si; N to 1 Si", "bonds_to_the_slab_Å": {"Co1–Si(l)": [2.12, 2.26, 2.26, 2.27], "N17–Si(l)": [2.13]}, "own_bonds_Å": {"Co1–N6": 2.07, "C2–N6": 1.48, "N6–C7": 1.49, "N6–C11": 1.49, "C11–C14": 1.53, "C14–N17": 1.51, "N17–C18": 1.49, "N17–C22": 1.49}, "bader_charge_e": -0.31, "bader_charges_e": {"Co1": -0.34, "C2": 0.29, "N6": -0.93, "C7": 0.29, "C11": 0.29, "C14": 0.26, "N17": -1.07, "C18": 0.25, "C22": 0.26}, "work_function_eV": {"the_layer_alone": 5.13, "with_it": 3.08}, "wavenumbers_cm-1": "61 87 95 140 145 162 173 182 203 208 231 246 281 283 298 311 317 328 351 441 450 465 485 511 767 795 845 949 963 992 1005 1045 1054 1081 1087 1118 1137 1166 1175 1206 1220 1267 1299 1334 1375 1385 1394 1411 1413 1418 1420 1422 1429 1431 1439 1443 1446 1452 1458 2869 2875 2883 2907 2912 2914 2949 2962 2984 2992 3000 3012 3017 3034 3042 3049", "structure_Å": "Co1 0.00 0.00 3.43; C2 0.84 -0.22 6.24; H3 1.04 0.85 6.16; H4 0.64 -0.48 7.30; H5 1.73 -0.76 5.88; N6 -0.34 -0.54 5.40; C7 -1.49 0.26 5.88; H8 -1.27 1.32 5.75; H9 -2.38 0.01 5.29; H10 -1.69 0.04 6.95; C11 -0.71 -1.98 5.52; H12 -1.10 -2.15 6.55; H13 -1.54 -2.14 4.82; C14 0.45 -2.94 5.24; H15 1.15 -2.48 4.53; H16 0.99 -3.14 6.18; N17 0.06 -4.28 4.67; C18 1.13 -5.24 5.05; H19 0.91 -6.23 4.61; H20 2.10 -4.89 4.66; H21 1.17 -5.32 6.15; C22 -1.23 -4.79 5.23; H23 -1.39 -5.80 4.84; H24 -2.07 -4.16 4.91; H25 -1.16 -4.82 6.33; Si(l) 0.03 2.15 2.73; Si(l) -1.84 -0.95 2.50; Si(l) 1.89 -0.93 2.62; Si(l) 0.05 0.08 1.31; Si(l) 0.02 -4.27 2.54"}, "run_times": ["a search for a fragment's layers with the learned potential PET-MAD (134 atoms): 4,875 s on 16 vCPUs (AMD EPYC).", "anneals by molecular dynamics, and relaxations with a learned potential, and not DFT (126 atoms): 145 s on one shared H100.", "relaxations with a learned potential, and not DFT, 2 runs (126 to 151 atoms): 2 to 46 s each on one shared H100.", "rev-vdW-DF2 relaxation of a slab in our DFT code, 8 runs (126 to 151 atoms): 55 to 1,912 s each on 16 vCPUs (AMD EPYC, Intel Xeon).", "rev-vdW-DF2 single point on a slab in our DFT code, with a search for lower electronic states, 5 runs (126 to 151 atoms): 41 to 603 s each on 16 vCPUs (AMD EPYC).", "a search for a fragment's poses with the learned potential PET-MAD (151 atoms): 1,987 s on 16 vCPUs (Intel Xeon).", "r²SCAN+rVV10 single point on a slab in our DFT code, with a search for lower electronic states, 2 runs (126 to 151 atoms): 258 to 397 s each on 16 vCPUs (AMD EPYC, Intel Xeon).", "optB88-vdW single point on a slab in our DFT code, with a search for lower electronic states, 2 runs (126 to 151 atoms): 83 to 220 s each on 16 vCPUs (AMD EPYC).", "RPBE single point on a slab in our DFT code, with a search for lower electronic states, 2 runs (126 to 151 atoms): 58 to 68 s each on 16 vCPUs (AMD EPYC).", "rev-vdW-DF2 force constants of an adsorbate by finite differences in our DFT code, 5 runs (151 atoms): 688 to 1,256 s each on 16 vCPUs (AMD EPYC, Intel Xeon)."]}